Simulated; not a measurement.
{"formula": "LaRuGeSi2", "space_group": "I4mm", "property": "electric field gradients and quadrupole couplings", "method": {"name": "r²SCAN", "program": "dft", "known_error": "In our tests on 74 crystals, 83 quadrupole couplings of various elements lay typically 10% from the measured ones, and within 25% four times in five, though small ones can be far off."}, "notes": ["The gradients are for atoms at rest. Vzz is the tensor's principal value of largest size. A coupling is the size of eQVzz/h, for the isotope's tabulated quadrupole moment Q (Stone, IAEA, INDC(NDS)-0833, 2021)."], "caution": "Some of these results are doubtful; see the notes after them.", "structure": {"cell": {"a": 4.293, "c": 10.15}, "sites": [["La", "2a", 0, 0, 0], ["Ru", "2a", 0, 0, 0.3368], ["Ge", "2a", 0, 0, 0.5769], ["Si", "4b", 0, 0.5, 0.2395]], "relaxed_in": "r²SCAN", "starting_structure": "a calculated one from the Open Quantum Materials Database"}, "values": {"sites": {"La": {"Vzz_1e21_V_per_m2": 0.7, "asymmetry": 0.0, "Vzz_axis": "along c (towards a neighbouring Ru)", "isotope": "139La", "quadrupole_coupling_size_MHz": 3.48, "highest_NQR_line_MHz": 0.745}, "Ru": {"Vzz_1e21_V_per_m2": -1.73, "asymmetry": 0.0, "isotope": "101Ru", "quadrupole_coupling_size_MHz": 19.3, "highest_NQR_line_MHz": 5.78}, "Ge": {"Vzz_1e21_V_per_m2": -8.28, "asymmetry": 0.0, "isotope": "73Ge", "quadrupole_coupling_size_MHz": 39.2, "highest_NQR_line_MHz": 6.54}, "Si": {"Vzz_1e21_V_per_m2": 7.24, "asymmetry": 0.35}}}, "ground_state": {"method": "r²SCAN", "program": "dft", "energy_above_hull_meV_per_atom": 44, "magnetic_order": "none"}, "notes_on_the_results": {"notes": ["At Ru, Ge and Si, a coarser mesh of k-points may change the gradient by up to a quarter, or by 0.04 × 10²¹ V/m² where it is small."]}, "run_times": {"this_property": ["r²SCAN single point with electric field gradients, 2 runs (5 atoms): 19 s (2,025 k-points) and 41 s (4,608 k-points) on 4 vCPUs (AMD EPYC)."]}}